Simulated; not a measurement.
{"formula": "Ba2ZnWO6", "space_group": "Fm-3m", "property": "an insulator's quasiparticle gap, with spin–orbit coupling", "method": {"name": "G₀W₀ with spin–orbit coupling, starting from the crystal as relaxed in r²SCAN", "program": "dft", "run_in": "G₀W₀ with spin–orbit coupling", "as_run": ["G₀W₀ from r²SCAN, by the DFT code, on the structure that r²SCAN relaxed in the DFT code, with the screening's full dependence on frequency and without phonons. Each band edge is then moved as spin–orbit coupling moves it in r²SCAN."], "by_quantity": ["band gap, least direct gap: G₀W₀ from r²SCAN, plus r²SCAN's shift by spin–orbit coupling"], "in_general": "One step of many-body perturbation theory corrects the band edges, usually r²SCAN's. With elements beyond Ni, each then moves as spin–orbit coupling moves it in r²SCAN. Excitons and phonons are left out. On 23 heavy-atom crystals it missed measured gaps by 0.2 eV on average and 0.9 at worst, mostly too wide. Beyond those, CsF's was 0.8 too narrow. Copper's filled d levels make gaps about 1 eV too narrow, probably partly because our basis is incomplete. The DFT code calculates the quasiparticle levels, and r²SCAN's with and without the coupling. Our own scripts extrapolate the first in plane waves and k-points, interpolate them onto the crystal's denser bands, and add the coupling's effect.", "caveats": ["No parameter was fitted to measurement, but r²SCAN is G₀W₀'s usual start here because it came nearest to measured gaps in tests, which may have included this crystal."]}, "notes": ["G₀W₀ from r²SCAN, by the DFT code, on the structure that r²SCAN relaxed in the DFT code, with the screening's full dependence on frequency and without phonons. Each band edge is then moved as spin–orbit coupling moves it in r²SCAN."], "structure": {"cell": {"a": 8.126}, "sites": [["Ba", "8c", 0.25, 0.25, 0.25], ["Zn", "4a", 0, 0, 0], ["W", "4b", 0.5, 0.5, 0.5], ["O", "24e", 0.2627, 0, 0]], "relaxed_in": "r²SCAN", "starting_structure": "a calculated one from the Materials Project"}, "values": {"band_gap_by_G₀W₀_plus_r²SCAN's_shift_by_spin–orbit_coupling_in_eV": 4.77, "least_direct_gap_by_G₀W₀_plus_r²SCAN's_shift_by_spin–orbit_coupling_in_eV": 4.83, "excess_of_the_least_direct_gap_over_the_band_gap_by_G₀W₀_plus_r²SCAN's_shift_by_spin–orbit_coupling_in_eV": 0.06}, "notes_on_the_results": {"notes": ["Band gap in G₀W₀, with spin–orbit coupling: 4.77 eV, indirect, from Γ to X. The least direct gap is 4.83 eV, at X.", "Without the coupling the band gap is 4.80 eV, indirect, from Γ to X. The least direct gap is 4.85 eV, at X. In r²SCAN the valence-band top lies elsewhere, at a point near k = (0.44, 0.44, 0.05). G₀W₀ puts the band there 0.17 eV below its own top. Here k is in the reciprocal axes of the conventional cell. The steps and the error that follow are of that gap.", "In r²SCAN, G₀W₀'s two edge states lie 3.49 eV apart. With bare exact exchange in place of r²SCAN's exchange and correlation they would lie 13.4 eV apart, so screening takes back 8.6 eV. The quasiparticles' weights Z are 0.75 at the top and 0.80 at the bottom.", "Convergence: 64 k-points, with the screening and the empty bands cut off at 100 eV, give an unconverged 4.60 eV. Extrapolating the mesh, from 16 and 64 points, changes that by 0.00 eV. Extrapolating the basis, by runs with harder PAW files and cutoffs of up to 400 eV on a coarser mesh, and by a remainder that is fitted to higher cutoffs in small cells, changes it by +0.20 eV. The numerical error is about ±0.06 eV, mostly from the basis."], "on_the_method": {"caveats": ["The numerical error is about ±0.06 eV, mostly from the basis."], "uncertainty_of_the_calculation": {"band gap": "0.06 eV"}}}, "run_times": {"this_calculation": ["G₀W₀@r²SCAN quasiparticle energies with their ground state, 5 runs (10 atoms): from 20 s (16 k-points, 346 bands, 100 eV screening cutoff) to 4.8 min (4 k-points, 1,329 bands, 260 eV screening cutoff) on 4 vCPUs, summing to 10 min.", "G₀W₀@r²SCAN quasiparticle energies with their ground state (10 atoms, 4 k-points, 2,489 bands, 400 eV screening cutoff): 4.9 min on 16 vCPUs (Intel Xeon).", "r²SCAN single point with band energies, 2 runs (10 atoms, 4×4×4 k-mesh): 4 s (bands at 4 k-points) and 4 s (bands at 1 k-point) on 4 vCPUs (Intel Xeon).", "r²SCAN+SOC single point with band energies (10 atoms, 4×4×4 k-mesh, with a search for the band edges over many further k-points): 15 s on 16 vCPUs (AMD EPYC).", "Together these used 2.0 vCPU-hours."]}}